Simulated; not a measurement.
{"formula": "Li2In2SiSe6", "space_group": "Cc", "property": "the band gap in LAK, TASK, mTASK or HLE17, semilocal stand-ins for a hybrid", "method": {"name": "a meta-GGA made for gaps, starting from the crystal as relaxed in r²SCAN+rVV10", "program": "VASP 6.6.1", "settings": {"functional": "mTASK"}, "run_in": "mTASK", "in_general": "Each meta-GGA is self-consistent on the ground state's structure and magnetic order, without spin–orbit coupling. In our tests against measured gaps, mean errors for s–p semiconductors and wide-gap insulators were: TASK +0.1 and −0.5 eV, mTASK +0.4 and +0.5, LAK −0.2 and −2.4, HLE17 −0.3 and −1.7, and r²SCAN −0.6 and −2.5. All were low for oxides with empty d shells, and TASK averaged −0.7 in oxides and fluorides. VASP gives the levels, and our own scripts find the band edges. Any check in GPAW calls Libxc through a wrapper of our own for LAK and HLE17, and makes some of its PAW files afresh."}, "structure": {"cell": {"a": 12.67, "b": 7.368, "c": 12.614, "beta": 109.92}, "sites": [["Li", "4a", 0, 0.1016, 0], ["Li", "4a", 0.2102, 0.3007, 0.6654], ["In", "4a", 0.0222, 0.4035, 0.3127], ["In", "4a", 0.3441, 0.0674, 0.0095], ["Si", "4a", 0.2749, 0.2328, 0.2516], ["Se", "4a", 0.0178, 0.2544, 0.4978], ["Se", "4a", 0.1979, 0.2638, 0.0627], ["Se", "4a", 0.2044, 0.0191, 0.8029], ["Se", "4a", 0.2305, 0.4795, 0.335], ["Se", "4a", 0.3959, 0.2364, 0.6222], ["Se", "4a", 0.4635, 0.2485, 0.3021]], "relaxed_in": "r²SCAN+rVV10", "starting_structure": "a measured one from the Crystallography Open Database"}, "values": {"band_gap_in_mTASK_in_eV": 3.18, "excess_of_the_least_direct_gap_over_the_band_gap_in_mTASK_in_eV": 0}, "notes_on_the_results": {"notes": ["Band gap in mTASK, by VASP, on the structure that r²SCAN+rVV10 gave: 3.18 eV, direct, at Γ.", "Band gap in r²SCAN+rVV10 itself, by our DFT code in the ground state: 1.95 eV, direct, at Γ."]}, "run_times": {"this_calculation": ["VASP, mTASK ground state and band-edge search (22 atoms, 24 k-points): 22 min on 16 vCPUs (AMD EPYC)."]}}